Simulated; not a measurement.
{"series": "On surfaces of AlF₃, a metal atom takes 1 acnac in exchange for the surface's halide", "what_changes": "the face or the site", "about": "These values are gathered from the members' own records, and the series may have further members that aren't given here. A pair of members is compared in the methods that have both. The methods disagree on it if two put it in opposite orders, each by more than any stated margin, and it's otherwise too close to tell if one is within that margin. Signs are counted likewise. A percentage is null where the mean size is within the margin. Agreement between methods doesn't show that they're right.", "quantities": [{"quantity": "the energy to take up the last ligand from its acid, in eV", "methods_and_checks": ["A model of a step in thermal atomic layer etching. Materials and reagents are varied systematically, so this pair needn't be a known or workable etch. Each value is the energy of its equation's right side less the left, so a large positive one is a very unfavourable step. What isn't in square brackets is a gas. Each gas is the one written molecule, though some would condense or form dimers, as those of Al and Ga do strongly. Plane-wave PAW DFT, with no zero-point terms. Learned potentials proposed the structures, r²SCAN+rVV10 converged them, and any other method is a single point on those. RPBE has no dispersion term, so can put a state that dispersion binds, as it does a large adsorbed molecule, far too high. This sort missed our check against the temperatures at which chlorosilanes and TiCl₄ begin to etch fluoride powders, which tests only an order. Over 17 cases, the energy of an atom's whole removal from one flat face in r²SCAN+rVV10 put 28 of 38 like pairs (74%) in the measured order, where the mark was 75% and chance gives 50%. Those cases rest on seven slabs, and no other ligand or sort of surface was tested. With two or more ligands on the atom, one search alone can miss a far lower form. "], "members": [{"member": "α-AlF₃(01-12) at its fivefold site", "note": "[surface] + Hacnac → [Al with 1 acnac] + HF. acnac is 4-iminopent-2-en-2-olate.", "r²SCAN+rVV10": -1.07, "HSE06-D3(BJ)": -1.0, "rev-vdW-DF2": -0.86, "RPBE": 0.18, "ωB97M-V": -1.13}, {"member": "α-AlF₃(01-12) at its sixfold site", "note": "[surface] + Hacnac → [Al with 1 acnac] + HF. acnac is 4-iminopent-2-en-2-olate.", "r²SCAN+rVV10": -1.03, "HSE06-D3(BJ)": -0.97, "rev-vdW-DF2": -0.81, "RPBE": 0.25, "ωB97M-V": -1.1}, {"member": "α-AlF₃(01-12) with one added AlF₃ unit", "note": "[surface] + Hacnac → [Al with 1 acnac] + HF. acnac is 4-iminopent-2-en-2-olate.", "r²SCAN+rVV10": -0.77, "HSE06-D3(BJ)": -0.76, "rev-vdW-DF2": -0.64, "RPBE": 0.5, "ωB97M-V": -1.0}], "agreement": {"margin": 0.03, "all methods but RPBE": {"on_each_member's_sign": {"agree": 3, "disagree": 0}, "on_each_pair's_order": {"agree": 2, "disagree": 0, "too_close_to_tell": 1}}, "all methods": {"on_each_member's_sign": {"agree": 0, "disagree": 3}, "on_each_pair's_order": {"agree": 2, "disagree": 0, "too_close_to_tell": 1}}, "HSE06-D3(BJ) against r²SCAN+rVV10": {"on_each_member's_sign": {"agree": 3, "disagree": 0}, "on_each_pair's_order": {"agree": 2, "disagree": 0, "too_close_to_tell": 1}, "mean_difference": 0.0467, "mean_absolute_difference_as_percent_of_the_mean_size": 4.9, "mean_absolute_difference_in_changes_between_members_as_percent_of_their_mean_size": 20.0}, "rev-vdW-DF2 against r²SCAN+rVV10": {"on_each_member's_sign": {"agree": 3, "disagree": 0}, "on_each_pair's_order": {"agree": 3, "disagree": 0}, "mean_difference": 0.187, "mean_absolute_difference_as_percent_of_the_mean_size": 19.5, "mean_absolute_difference_in_changes_between_members_as_percent_of_their_mean_size": 30.0}, "ωB97M-V against r²SCAN+rVV10": {"on_each_member's_sign": {"agree": 3, "disagree": 0}, "on_each_pair's_order": {"agree": 2, "disagree": 0, "too_close_to_tell": 1}, "mean_difference": -0.12, "mean_absolute_difference_as_percent_of_the_mean_size": 12.5, "mean_absolute_difference_in_changes_between_members_as_percent_of_their_mean_size": 56.7}, "RPBE against r²SCAN+rVV10": {"on_each_member's_sign": {"agree": 0, "disagree": 3}, "on_each_pair's_order": {"agree": 3, "disagree": 0}, "mean_difference": 1.27, "mean_absolute_difference_as_percent_of_the_mean_size": 132.4, "mean_absolute_difference_in_changes_between_members_as_percent_of_their_mean_size": 10.0}}}, {"quantity": "the energy for the atom to leave with its ligands, in eV", "methods_and_checks": ["A model of a step in thermal atomic layer etching. Materials and reagents are varied systematically, so this pair needn't be a known or workable etch. Each value is the energy of its equation's right side less the left, so a large positive one is a very unfavourable step. What isn't in square brackets is a gas. Each gas is the one written molecule, though some would condense or form dimers, as those of Al and Ga do strongly. Plane-wave PAW DFT, with no zero-point terms. Learned potentials proposed the structures, r²SCAN+rVV10 converged them, and any other method is a single point on those. RPBE has no dispersion term, so can put a state that dispersion binds, as it does a large adsorbed molecule, far too high. This sort missed our check against the temperatures at which chlorosilanes and TiCl₄ begin to etch fluoride powders, which tests only an order. Over 17 cases, the energy of an atom's whole removal from one flat face in r²SCAN+rVV10 put 28 of 38 like pairs (74%) in the measured order, where the mark was 75% and chance gives 50%. Those cases rest on seven slabs, and no other ligand or sort of surface was tested. With two or more ligands on the atom, one search alone can miss a far lower form. "], "members": [{"member": "α-AlF₃(01-12) at its fivefold site", "note": "[Al with 1 acnac] → [vacancy] + AlF₂(acnac). In r²SCAN+rVV10 the vacancy can heal by 0.7 eV.", "r²SCAN+rVV10": 5.68, "HSE06-D3(BJ)": 5.14, "rev-vdW-DF2": 4.68, "RPBE": 2.27, "ωB97M-V": 5.53}, {"member": "α-AlF₃(01-12) at its sixfold site", "note": "[Al with 1 acnac] → [vacancy] + AlF₂(acnac). In r²SCAN+rVV10 the vacancy can heal by 0.8 eV.", "r²SCAN+rVV10": 5.71, "HSE06-D3(BJ)": 5.18, "rev-vdW-DF2": 4.68, "RPBE": 2.28, "ωB97M-V": 5.56}, {"member": "α-AlF₃(01-12) with one added AlF₃ unit", "note": "[Al with 1 acnac] → [vacancy] + AlF₂(acnac).", "r²SCAN+rVV10": 3.2, "HSE06-D3(BJ)": 2.86, "rev-vdW-DF2": 2.54, "ωB97M-V": 3.24}]}, {"quantity": "the energy of the whole removal from this site, in eV", "methods_and_checks": ["A model of a step in thermal atomic layer etching. Materials and reagents are varied systematically, so this pair needn't be a known or workable etch. Each value is the energy of its equation's right side less the left, so a large positive one is a very unfavourable step. What isn't in square brackets is a gas. Each gas is the one written molecule, though some would condense or form dimers, as those of Al and Ga do strongly. Plane-wave PAW DFT, with no zero-point terms. Learned potentials proposed the structures, r²SCAN+rVV10 converged them, and any other method is a single point on those. RPBE has no dispersion term, so can put a state that dispersion binds, as it does a large adsorbed molecule, far too high. This sort missed our check against the temperatures at which chlorosilanes and TiCl₄ begin to etch fluoride powders, which tests only an order. Over 17 cases, the energy of an atom's whole removal from one flat face in r²SCAN+rVV10 put 28 of 38 like pairs (74%) in the measured order, where the mark was 75% and chance gives 50%. Those cases rest on seven slabs, and no other ligand or sort of surface was tested. With two or more ligands on the atom, one search alone can miss a far lower form. "], "members": [{"member": "α-AlF₃(01-12) at its fivefold site", "note": "[surface] + Hacnac → [vacancy] + AlF₂(acnac) + HF. In r²SCAN+rVV10 the vacancy can heal by 0.7 eV.", "r²SCAN+rVV10": 4.61, "HSE06-D3(BJ)": 4.14, "rev-vdW-DF2": 3.81, "RPBE": 2.45, "ωB97M-V": 4.39}, {"member": "α-AlF₃(01-12) at its sixfold site", "note": "[surface] + Hacnac → [vacancy] + AlF₂(acnac) + HF. In r²SCAN+rVV10 the vacancy can heal by 0.8 eV.", "r²SCAN+rVV10": 4.68, "HSE06-D3(BJ)": 4.21, "rev-vdW-DF2": 3.87, "RPBE": 2.53, "ωB97M-V": 4.45}, {"member": "α-AlF₃(01-12) with one added AlF₃ unit", "note": "[surface] + Hacnac → [vacancy] + AlF₂(acnac) + HF.", "r²SCAN+rVV10": 2.43, "HSE06-D3(BJ)": 2.1, "rev-vdW-DF2": 1.91, "RPBE": 1.03, "ωB97M-V": 2.25}], "agreement": {"margin": 0.03, "all methods but RPBE": {"on_each_member's_sign": {"agree": 3, "disagree": 0}, "on_each_pair's_order": {"agree": 3, "disagree": 0}}, "all methods": {"on_each_member's_sign": {"agree": 3, "disagree": 0}, "on_each_pair's_order": {"agree": 3, "disagree": 0}}, "HSE06-D3(BJ) against r²SCAN+rVV10": {"on_each_member's_sign": {"agree": 3, "disagree": 0}, "on_each_pair's_order": {"agree": 3, "disagree": 0}, "mean_difference": -0.423, "mean_absolute_difference_as_percent_of_the_mean_size": 10.8, "mean_absolute_difference_in_changes_between_members_as_percent_of_their_mean_size": 6.2}, "rev-vdW-DF2 against r²SCAN+rVV10": {"on_each_member's_sign": {"agree": 3, "disagree": 0}, "on_each_pair's_order": {"agree": 3, "disagree": 0}, "mean_difference": -0.71, "mean_absolute_difference_as_percent_of_the_mean_size": 18.2, "mean_absolute_difference_in_changes_between_members_as_percent_of_their_mean_size": 12.9}, "ωB97M-V against r²SCAN+rVV10": {"on_each_member's_sign": {"agree": 3, "disagree": 0}, "on_each_pair's_order": {"agree": 3, "disagree": 0}, "mean_difference": -0.21, "mean_absolute_difference_as_percent_of_the_mean_size": 5.4, "mean_absolute_difference_in_changes_between_members_as_percent_of_their_mean_size": 2.2}, "RPBE against r²SCAN+rVV10": {"on_each_member's_sign": {"agree": 3, "disagree": 0}, "on_each_pair's_order": {"agree": 3, "disagree": 0}, "mean_difference": -1.9, "mean_absolute_difference_as_percent_of_the_mean_size": 48.7, "mean_absolute_difference_in_changes_between_members_as_percent_of_their_mean_size": 33.8}}}]}